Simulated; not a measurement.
{"step": "Ta(CH3O)5(NH3)* → Ta(CH3O)4(NH3)* + CH3O*", "face": "ε-TaN(10-11)", "about": "Part of a network of reactions for the thermal atomic layer deposition of TaN on itself. The slab was cut from the crystal at rev-vdW-DF2's lattice (a = 5.210, c = 2.913 Å), and is 9.2 Å thick, with its lowest 58% of atoms held and N outermost. In rev-vdW-DF2 it had the lowest surface energy of 12 endings with the film's own formula, of 4 low-index faces that aren't polar, each in its smallest cell. In rev-vdW-DF2's tests of this slab with Cl, CO and an adatom, a finer k-mesh than the energies' moved an energy of adsorption by up to 0.02 eV (0.7%), a wider cell (where the site was the same) by 0.006 eV (0.3%), and more held layers by 0.03 eV (1.1%), where the percentages are of those energies' mean size. Vibrations are taken on a rigid slab, so by the reduced mass the stretch of a bond to one of its N, other than H's, can be a quarter or more too low. The film is taken to be this form of the crystal, though it may grow in another, or be amorphous.", "method": "Plane-wave PAW DFT in our DFT code. rev-vdW-DF2 made the structures and vibrations, from starts that learned potentials proposed, and r²SCAN+rVV10, optB88-vdW and RPBE are single points on those structures. optB88-vdW is close kin to rev-vdW-DF2, so their agreement shows little, and RPBE has no dispersion, so it binds large fragments too weakly. A star marks what is adsorbed. Each fragment is alone in its cell on a clean face, where a film that grows is crowded and rough. Energies are electronic, with no zero-point energy unless they say so. The slab is Ta84N84, with its lowest 98 atoms held, in a cell of 1.96 nm² by 27.5 Å, with a dipole correction. Its k-mesh is 2×2 shifted for structures and 2×2 shifted for energies, which are extrapolated from a Gaussian smearing of 0.2 eV. Each energy had a search for lower electronic states. rev-vdW-DF2's also tested for a magnet, and the other methods have spin only where it found one. Wavenumbers are with the slab held still, so by the reduced mass the stretch of a bond to one of its atoms is too low, by up to about half where that atom is much the lighter. Reactants and products are each at their lowest found, and apart, from runs that aren't among those timed here. Atoms count as bonded within 1.22 times the sum of their covalent radii plus 0.1 Å, and hollows of different stacking aren't told apart.", "search": "The learned potential PET-MAD began 18 scans and 40 guesses with the bonds half made, and refined the lowest, which it also tried at 24 other places. Another learned potential climbed from 32 copies of the lowest tops. DFT tried 2 of the lowest paths, and a lower one may exist. Moves between sites and conformers are taken to be faster than the step. One calculator jumped between all these structures, which is the likely cause of any warning on its trajectory's energy.", "known_errors": ["Against 15 barriers of small molecules on Ru, Rh, Ir and NiAl, derived from measurements (three are those of functionals that match molecular beams, one of them RPBE), the mean absolute error was 0.41 eV (46% of the mean size) in rev-vdW-DF2, 0.50 (55%) in r²SCAN+rVV10, 0.35 (39%) in optB88-vdW and 0.16 (18%) in RPBE. On average rev-vdW-DF2 put the 7 from the gas 0.56 eV (77%) too low, the 5 splittings on the surface 0.29 eV (31%) too low and the 3 recombinations 0.28 eV (22%) too high. In rev-vdW-DF2, 29 differences between them of over 0.2 eV (0.87 on average) were 58% off, and 86% had the right sign. So rev-vdW-DF2 missed our pass mark (0.2 eV and 25%, with differences under 50% off and 85% right in sign). RPBE met it. Trends between faces are barely tested. No measured case had a halogen, a precursor or a large ligand, or was on Mo or a silicide.", "In all 26 whole reactions that were checked against tabulated enthalpies (of metal halides, carbonyls and RuO₄), all four methods put the way from the gaseous precursor to the film too far uphill, by a mean 1.6 to 1.9 eV a molecule (47% to 57% of the mean size). Their spread doesn't show this error, and how it's shared among the steps is unknown.", "A random 162 steps were searched again on PET-MAD alone, about three times as hard and from another seed. In rev-vdW-DF2 its top was over 0.1 eV lower (about 14% of a typical barrier) in 24, and that much higher in 11. Only 10 of the lower ones were converged saddles that lead to the products, and those were at most 0.5 eV lower.", "As a test of the program alone, VASP made r²SCAN+rVV10 single points on the same structures for 1099 steps of smaller fragments without spin. Its barriers differed from our DFT code's by a mean 0.004 eV (0.6% of their mean size), and by at most 0.03."], "outcome": "The top is a saddle that was converged on DFT's forces, with a negative curvature along its mode. DFT relaxations from its two sides gave the structures before and after it. Those could stop at 0.05 eV/Å, so either may be a shelf and no true minimum.", "top_above_the_reactants_eV": {"rev-vdW-DF2": 0.02, "r²SCAN+rVV10": 0.03, "optB88-vdW": 0.02, "RPBE": -0.06, "range": "0.09 eV, of values near zero (0.01 eV without RPBE)"}, "reaction_energy_eV": {"rev-vdW-DF2": -1.65, "r²SCAN+rVV10": -1.73, "optB88-vdW": -1.6, "RPBE": -1.58, "range": "0.15 eV, 9% of their mean size (0.13 eV without RPBE)", "signs": "agree"}, "rates": {"about": "By transition-state theory, at kT/h over the highest in free energy of the top and the two sides, with no tunnelling, diffusion or count of equivalent paths. Where two fragments meet, a constant is per site, and is to be multiplied by both coverages. The adsorbate's atoms vibrate harmonically on a rigid slab, with imaginary modes and those under 50 cm⁻¹ raised to that, which understates the entropy of what is loosely bound.", "°C": [200, 300, 400], "forward": {"rev-vdW-DF2_zero_point_change_to_the_top_eV": -0.02, "rev-vdW-DF2_prefactor_over_the_top_at_300_°C_per_s": "7.9e+12", "log10_rate_constant_per_s": {"rev-vdW-DF2": [12.9, 12.9, 12.9], "r²SCAN+rVV10": [12.7, 12.8, 12.8], "optB88-vdW": [12.9, 12.9, 12.9], "RPBE": [13.0, 13.1, 13.1], "range": [0.3, 0.3, 0.3], "range_without_RPBE": [0.2, 0.1, 0.1]}}, "backward": {"rev-vdW-DF2_zero_point_change_to_the_top_eV": -0.06, "rev-vdW-DF2_prefactor_over_the_top_at_300_°C_per_s": "1.3e+13", "log10_rate_constant_per_s": {"rev-vdW-DF2": [-4.1, -1.0, 1.1], "r²SCAN+rVV10": [-5.0, -1.8, 0.4], "optB88-vdW": [-3.5, -0.6, 1.5], "RPBE": [-3.1, -0.2, 1.9], "range": [1.9, 1.6, 1.5], "range_without_RPBE": [1.5, 1.2, 1.1]}}}, "in_rev-vdW-DF2": {"apart": {"Ta(CH3O)5(NH3)*": "Ta to 1 N and 4 Ta; O to 1 Ta (×3)", "Ta(CH3O)4(NH3)*": "Ta to 1 N and 4 Ta; O to 1 Ta (×3)", "CH3O*": "O to 2 Ta"}, "along_the_path": {"before": {"eV_against_the_top_on_the_structures_mesh": -0.02, "parting_Ta1–O16_Å": 2.42, "bonded": "Ta to 1 N and 4 Ta; O to 1 Ta (×3)"}, "top": {"eV_against_the_top_on_the_structures_mesh": 0.0, "parting_Ta1–O16_Å": 2.73, "bonded": "Ta to 1 N and 4 Ta; O to 1 Ta (×3)"}, "after": {"eV_against_the_top_on_the_structures_mesh": -0.05, "parting_Ta1–O16_Å": 3.37, "bonded": "Ta to 1 N and 3 Ta; O to 1 Ta (×3)"}}, "at_the_top": {"bonds_to_the_slab_Å": {"Ta1–N(s)": [2.17], "Ta1–Ta(s)": [3.0, 3.12, 3.59, 3.61], "O16–Ta(s)": [1.96], "O21–Ta(s)": [2.1], "O26–Ta(s)": [2.07]}, "own_bonds_Å": {"Ta1–O6": 1.99, "C2–O6": 1.4, "Ta1–O11": 1.94, "C7–O11": 1.39, "C12–O16": 1.42, "Ta1–O21": 2.23, "C17–O21": 1.45, "Ta1–O26": 2.16, "C22–O26": 1.44, "Ta1–N27": 2.33}, "bader_charge_e": -0.56, "bader_charges_e": {"Ta1": 2.38, "C2": 0.56, "O6": -1.13, "C7": 0.57, "O11": -1.13, "C12": 0.51, "O16": -1.13, "C17": 0.45, "O21": -1.15, "C22": 0.46, "O26": -1.18, "N27": -1.02}, "work_function_eV": {"clean": 4.27, "with_it": 3.46}, "d_band_centre_of_the_bonded_atoms_when_clean_eV": 0.9, "largest_move_of_a_slab_atom_Å": 0.2, "wavenumbers_cm-1": "30i 51 61 77 80 91 111 117 122 125 138 144 150 164 171 178 189 197 203 208 230 237 238 254 266 283 296 307 314 347 355 361 428 444 455 474 497 645 666 942 1001 1040 1083 1099 1112 1123 1125 1126 1127 1138 1140 1144 1145 1152 1184 1378 1393 1408 1410 1411 1413 1416 1424 1430 1432 1433 1440 1444 1449 1453 1574 1605 2629 2833 2870 2902 2907 2918 2927 2932 2949 2966 2996 3003 3016 3022 3064 3308 3412 3448", "structure_Å": "Ta1 0.00 0.00 1.62; C2 -0.31 0.44 4.69; H3 0.57 0.01 5.22; H4 -1.16 0.36 5.39; H5 -0.12 1.52 4.52; O6 -0.59 -0.23 3.50; C7 1.33 2.82 2.30; H8 0.95 3.83 2.05; H9 2.25 2.64 1.67; H10 1.67 2.83 3.35; O11 0.36 1.86 2.07; C12 -2.80 2.07 2.64; H13 -2.68 1.45 3.55; H14 -3.86 2.36 2.54; H15 -2.19 2.98 2.73; O16 -2.39 1.31 1.52; C17 -2.80 -1.49 2.37; H18 -3.09 -2.55 2.32; H19 -2.33 -1.27 3.34; H20 -3.69 -0.87 2.21; O21 -1.83 -1.23 1.33; C22 0.15 -3.13 2.31; H23 -0.11 -2.75 3.31; H24 0.92 -3.91 2.37; H25 -0.74 -3.55 1.82; O26 0.69 -2.04 1.53; N27 2.05 -0.12 2.72; H28 2.41 -1.07 2.56; H29 2.00 0.05 3.72; H30 2.73 0.53 2.30; Ta(s) 0.19 0.75 -1.27; Ta(s) -2.19 -1.65 -0.70; Ta(s) 1.10 -2.01 -0.50; Ta(s) -2.44 1.73 -0.39; N(s) 1.56 -0.05 0.11"}}, "notes": ["Whatever has over nine atoms other than H is in a wider cell than the rest. Each energy is taken against its own cell's clean slab.", "In RPBE the top lies below the reactants or the products, so the barrier is only the rise to the higher of those."], "run_times": ["a search for a fragment's poses with the learned potential PET-MAD (198 atoms): 3,952 s on 16 vCPUs (Intel Xeon).", "a search for a step's saddles with the learned potential PET-MAD (198 atoms): 3,753 s on 16 vCPUs (AMD EPYC).", "rev-vdW-DF2 search for a saddle and its ends in our DFT code, with the learned potential PET-MAD choosing the steps (198 atoms): 4,153 s on 16 vCPUs (AMD EPYC).", "rev-vdW-DF2 relaxation of a slab in our DFT code (168 atoms): 202 s on 16 vCPUs (Intel Xeon).", "a run of our DFT code that needed more memory, 2 runs (168 to 198 atoms): 312 to 483 s each on 16 vCPUs (AMD EPYC, Intel Xeon).", "rev-vdW-DF2 single point on a slab in our DFT code, with a search for lower electronic states, 2 runs (168 to 198 atoms): 691 to 890 s each on 32 vCPUs (AMD EPYC).", "r²SCAN+rVV10 single point on a slab in our DFT code, with a search for lower electronic states, 2 runs (168 to 198 atoms): 954 to 1,000 s each on 16 vCPUs (Intel Xeon).", "optB88-vdW single point on a slab in our DFT code, with a search for lower electronic states, 2 runs (168 to 198 atoms): 284 to 496 s each on 16 vCPUs (AMD EPYC, Intel Xeon).", "RPBE single point on a slab in our DFT code, with a search for lower electronic states, 2 runs (168 to 198 atoms): 208 to 431 s each on 16 vCPUs (AMD EPYC, Intel Xeon).", "rev-vdW-DF2 single point on a slab in our DFT code, with a search for lower electronic states (168 atoms): 192 s on 16 vCPUs (AMD EPYC).", "searches for saddles and their ends with a learned potential, and not DFT (198 atoms): 65 s on one shared H100.", "rev-vdW-DF2 force constants of an adsorbate by finite differences in our DFT code, 5 runs (198 atoms): 3,605 to 6,605 s each on 16 vCPUs (AMD EPYC, Intel Xeon)."]}